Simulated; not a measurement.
{"formula": "InVF6", "space_group": "R-3", "property": "band gap and magnetic moments under pressure", "method": {"name": "r²SCAN+U (U = 1 eV on V), from cells of slightly less and more volume with the shape and atoms relaxed, at 0 K", "program": "dft", "known_error": "In our tests of r²SCAN on nine mostly stiff crystals without moments, the gap's dE/d ln V was on average 1.0 eV from the measured one and its dE/dP 7 meV per GPa, though a soft crystal's error per GPa can be many times that, and those tests say nothing of a magnet's slopes."}, "notes": ["The remaining notes are on the crystal's structure and ground state.", "In our tests on five chlorides and bromides, the gap in r²SCAN with a U was up to 1.5 eV too narrow. We have tested no fluoride, whose gap may be several eV too narrow.", "r²SCAN+U can choose the wrong magnetic order, or give one to a crystal that really has none."], "caution": "Some of these results are doubtful; see the notes after them.", "values": {"gap_slope_with_pressure_meV_per_GPa": -6.1, "gap_slope_with_log_volume_eV": 0.13, "least_direct_gap_slope_with_log_volume_eV": 0.51, "log_moment_slope_with_log_volume": -0.01, "hydrostatic_bulk_modulus_GPa": 20.7}, "structure": {"cell": {"a": 5.184, "c": 13.989}, "sites": [["In", "3a", 0, 0, 0], ["V", "3b", 0, 0, 0.5], ["F", "18f", 0.0454, 0.3475, 0.0859]], "relaxed_in": "r²SCAN+U (U = 1 eV on V)", "starting_structure": "a calculated one from the Open Quantum Materials Database"}, "ground_state": {"method": "r²SCAN+U", "program": "dft", "energy_above_hull_meV_per_atom": 1, "band_gap_eV": 1.88, "magnetic_order": "ferromagnetic", "kind_of_order_is_decided_in_this_method": false}, "notes_on_the_results": {"notes": ["With 2% less and more volume (steps of 0.02 in ln V), and the shape and atoms relaxed, in the same magnetic order, the pressure changes by +0.44 and −0.38 GPa, which is a bulk modulus of 20.7 GPa. Each 1% of volume changes a by 0.55% and c by −0.10%.", "The r²SCAN+U gap changes by −3 meV when squeezed and by +2 meV when stretched, so dE/d ln V is 0.13 eV and dE/dP is −6.1 meV per GPa.", "The least direct gap changes by −10 meV when squeezed and by +10 meV when stretched, so its dE/d ln V is 0.51 eV and its dE/dP is −24.9 meV per GPa.", "The integral of the spin density's size, which is 0.26 μB per atom, changes by +0.01% when squeezed and by −0.01% when stretched, so d ln m/d ln V is −0.01. The net moment doesn't change.", "A slope of under 1 eV in the volume is within the method's error, so even its sign is unsure.", "The remaining notes are on the crystal's structure and ground state.", "The magnetic order is undecided, since the lowest states are too close to rank with confidence."]}, "run_times": {"this_property": ["r²SCAN+U relaxation in a fixed cell, 5 runs (8 atoms, 7×7×7 k-mesh, spin-polarised): from 11 s to 37 s (both of those: 4 steps) on 16 vCPUs (Intel Xeon), summing to 87 s.", "r²SCAN+U single point with band energies (8 atoms, 7×7×7 k-mesh, bands at 38 k-points, spin-polarised): 31 s on 4 vCPUs (Intel Xeon).", "r²SCAN+U single point with band energies, 2 runs (8 atoms, 7×7×7 k-mesh, bands at 52 k-points, spin-polarised): 7 to 21 s each on 16 vCPUs (Intel Xeon).", "Together these used 33 vCPU-minutes."]}}